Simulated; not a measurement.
{"material": "amorphous Sb₂₉Te₇₁", "family": "selector and phase-change alloys", "design": {"base": "Te", "second": "Sb", "second_percent": 29, "third": null, "third_percent": 0, "fourth": null, "fourth_percent": 0}, "nominal_atomic_percent": {"Sb": 29.0, "Te": 71.0}, "method": "One cell of this glass, which learned potentials quenched from the melt and DFT then relaxed. One cell's values scatter about the glass's. The melts were cooled under a load, which was chosen to bring six trial glasses near their measured densities. So fast a quench leaves more disorder than a real glass has, and the composition may really crystallise or unmix. VASP then calculated the cells in r²SCAN+rVV10 at one k-point, without spin. A cell counts as relaxed if no force is over 0.15 eV/Å. A learned potential proposes how the ions follow a strain or a field, and directions in which it slides are pinned. That can leave one cell's modulus a fifth too high. The moduli are Voigt's averages, an upper bound. Neighbours are counted within 0.4 Å of the sum of their covalent radii but not across four-membered rings, and their means are over the atoms. The mean bond length averages each kind of bond's median. The formation energy is from the elements' crystals and molecules, whose runs had their own cutoff and k-meshes, with no correction. The electrons' responses are plain r²SCAN's. The spectrum is of independent electrons on a finer mesh, with the empty bands raised by HSE06's shift. Tauc's line is fitted where α is 100,000 to 400,000 per cm. The index is at 1550 nm, from that spectrum alone. The index leaves out the defects' absorption, below the Tauc gap or under 0.25 eV in r²SCAN. A nearly gapless cell's index can be a fifth from the others'.", "check_against_measurements": {"summary": "Against measurements on chalcogenide films and glasses, this method's mean error, and its root-mean-square error in a change, were: density 3% low and 4% (32 cases, and 1 with no value); Young's modulus 14% low and 20% (32 cases); index 7% high and 11% (18 cases); dielectric constant κ 4% high and 24% (8 cases, and 2 with no value); Tauc gap 22% low and 29% (27 cases). Over amorphous materials of all sorts, they were 1% high and 2% for 50 bond lengths, and 1% high and 13% for 53 coordination numbers. Between like materials the Tauc gap did no better than predicting no change. There were too few cases to judge dielectric constant κ. No formation energy or thermal conductivity was compared.", "properties": {"density": {"bar": "met", "least_change_taken_as_resolved": "10%"}, "Young's modulus": {"bar": "missed, with an error in a change of 20%, against a bar of 13% and 44% for predicting no change", "least_change_taken_as_resolved": "22%"}, "refractive index": {"bar": "missed, with an error in a change of 11%, against a bar of 3.5% and 22% for predicting no change", "least_change_taken_as_resolved": "13%"}, "mean bond length": {"bar": "missed, with an error in a change of 2.7% among films, against a bar of 2% and 22% for predicting no change", "least_change_taken_as_resolved": "4%"}, "mean coordination number": {"bar": "missed, with an error in a change of 13% (15% among films), against a bar of 10% and 69% for predicting no change", "least_change_taken_as_resolved": "17%"}}, "failed": {"Tauc gap, between like materials": "an error in a change of 29%, against a bar of 9% and 24% for predicting no change"}}, "atoms_in_the_cell": {"Sb": 30, "Te": 73}, "density_g_per_cm3": 5.787, "youngs_modulus_gpa": 19.464, "mean_coordination": 2.369, "mean_bond_length_angstrom": 2.862, "formation_energy_ev_per_atom": 0.029, "refractive_index": 4.659, "tauc_gap_ev": 0.668, "bulk_modulus_gpa": 16.934, "shear_modulus_gpa": 7.438, "hse06_gap_between_levels_at_gamma_ev": 0.4, "failures": ["It gave no response to a field. Its gap in r²SCAN is under 0.25 eV, which is too narrow for a finite field."], "structure_from_the_learned_potential": {"cubic_cell_side_angstrom": 15.144, "positions_angstrom": {"Sb": [[15.045, 15.024, 1.487], [15.048, 11.123, 5.765], [8.505, 9.882, 0.29], [11.073, 6.92, 6.946], [5.338, 12.314, 11.473], [13.342, 2.642, 7.493], [2.048, 7.975, 4.142], [14.704, 3.872, 0.172], [6.644, 6.122, 10.11], [2.433, 10.144, 9.886], [9.401, 11.94, 7.61], [14.86, 4.623, 10.628], [4.833, 4.652, 6.892], [6.291, 0.012, 14.086], [8.765, 10.079, 11.441], [11.291, 7.019, 15.118], [2.179, 2.506, 3.195], [9.443, 13.463, 1.352], [14.897, 7.718, 13.492], [11.086, 14.63, 4.798], [2.005, 10.847, 1.787], [9.776, 5.305, 3.21], [9.338, 3.143, 6.639], [7.625, 9.631, 7.704], [4.0, 8.572, 13.138], [2.285, 1.503, 8.274], [8.265, 3.615, 15.083], [11.661, 13.115, 11.165], [3.928, 10.63, 6.527], [13.046, 12.095, 2.263]], "Te": [[14.14, 13.798, 4.232], [2.724, 4.225, 8.675], [14.393, 9.812, 3.28], [0.189, 1.892, 10.318], [5.747, 15.098, 8.301], [13.479, 6.905, 8.639], [5.186, 5.629, 2.904], [7.664, 6.164, 1.43], [0.498, 1.379, 6.104], [8.324, 2.417, 2.698], [8.471, 7.931, 13.4], [12.513, 4.122, 12.054], [5.967, 1.069, 11.501], [12.167, 13.439, 13.988], [2.769, 11.446, 12.427], [12.263, 6.909, 12.106], [7.016, 14.418, 2.581], [2.97, 2.264, 13.78], [1.178, 8.652, 6.721], [14.794, 10.126, 10.344], [2.354, 12.467, 5.107], [5.04, 5.986, 13.916], [10.864, 7.935, 2.817], [2.723, 5.302, 4.771], [0.181, 1.213, 13.955], [15.001, 13.921, 8.339], [2.618, 15.055, 2.012], [11.666, 10.094, 14.991], [12.062, 9.744, 6.143], [2.233, 4.378, 1.028], [11.721, 10.101, 12.225], [5.975, 11.879, 3.241], [3.841, 13.255, 9.174], [4.509, 4.759, 11.538], [13.996, 6.825, 0.908], [4.471, 11.879, 0.429], [10.284, 11.866, 3.626], [8.24, 15.095, 5.397], [5.265, 2.262, 0.326], [12.367, 1.055, 13.807], [9.266, 7.802, 9.231], [11.737, 2.473, 5.102], [1.117, 5.267, 13.067], [11.728, 10.751, 8.665], [12.109, 0.753, 10.814], [9.018, 0.794, 14.03], [8.292, 8.916, 5.031], [2.124, 8.348, 0.275], [2.294, 7.543, 10.864], [4.412, 0.924, 6.13], [9.269, 0.684, 8.023], [14.599, 5.222, 6.704], [8.214, 6.213, 5.608], [11.075, 0.476, 2.135], [12.799, 6.256, 4.552], [8.511, 13.007, 10.06], [14.518, 2.623, 2.898], [8.715, 4.81, 12.285], [5.838, 9.656, 10.639], [3.312, 0.047, 12.065], [10.896, 4.409, 8.561], [11.057, 4.118, 0.581], [0.245, 12.292, 0.14], [6.306, 12.188, 6.045], [6.949, 3.64, 8.774], [4.704, 8.93, 4.371], [5.559, 9.355, 0.5], [8.749, 2.246, 11.296], [5.072, 7.249, 7.913], [12.221, 14.785, 8.08], [14.658, 12.869, 10.91], [8.143, 11.962, 13.589], [5.959, 3.161, 4.034]]}}, "structure_relaxed_by_dft": {"cubic_cell_side_angstrom": 15.496, "positions_angstrom": {"Sb": [[15.243, 0.048, 1.674], [15.304, 11.466, 5.919], [8.995, 10.648, 0.077], [11.499, 7.06, 7.121], [5.35, 12.513, 11.384], [13.614, 2.621, 7.856], [1.769, 7.833, 4.033], [15.233, 4.051, 0.108], [6.939, 6.249, 10.246], [2.265, 10.17, 10.095], [9.471, 12.104, 7.706], [0.001, 4.742, 10.984], [5.09, 4.459, 7.182], [6.706, 0.135, 14.108], [8.88, 10.381, 11.602], [11.525, 7.092, 0.202], [2.135, 2.614, 3.293], [9.483, 13.844, 1.586], [15.055, 7.941, 13.655], [11.15, 14.808, 5.024], [2.049, 11.146, 1.705], [9.862, 5.433, 3.46], [9.684, 3.109, 6.761], [7.591, 9.861, 7.668], [4.051, 8.846, 13.518], [2.37, 1.476, 8.668], [8.279, 4.057, 0.126], [12.018, 13.163, 11.856], [3.845, 10.46, 6.315], [13.476, 12.496, 2.338]], "Te": [[14.452, 14.143, 4.45], [2.98, 4.202, 9.068], [14.558, 10.15, 3.486], [0.248, 1.969, 10.74], [5.781, 15.076, 8.446], [13.878, 6.945, 8.932], [5.257, 6.026, 3.438], [7.824, 6.512, 1.761], [0.468, 1.376, 6.529], [8.1, 2.507, 2.695], [8.776, 8.484, 13.847], [13.081, 4.189, 12.298], [6.757, 1.442, 11.612], [12.443, 13.986, 14.567], [2.78, 11.567, 12.526], [12.482, 6.913, 12.653], [6.983, 14.732, 2.71], [3.314, 2.408, 13.589], [1.059, 8.796, 6.567], [14.881, 10.178, 10.098], [2.343, 12.605, 5.286], [5.347, 6.35, 14.28], [11.397, 7.801, 3.167], [2.851, 5.416, 5.076], [0.161, 1.287, 14.428], [15.296, 14.342, 8.608], [2.491, 0.007, 2.094], [11.897, 10.488, 0.237], [12.24, 10.003, 6.369], [2.38, 4.392, 1.043], [12.844, 10.199, 13.174], [6.066, 12.129, 3.164], [3.906, 12.973, 9.0], [4.667, 5.095, 11.95], [14.321, 7.192, 0.8], [4.141, 12.427, 0.186], [10.379, 12.199, 3.687], [8.36, 15.363, 5.659], [5.264, 2.131, 0.062], [12.87, 1.177, 14.14], [9.332, 8.012, 9.354], [12.104, 2.333, 5.409], [1.249, 5.485, 13.474], [11.525, 10.567, 8.946], [12.287, 0.357, 10.968], [9.284, 1.245, 14.542], [8.355, 9.014, 5.112], [2.105, 8.664, 0.203], [2.862, 7.525, 10.839], [4.587, 1.136, 6.542], [9.317, 0.695, 8.206], [15.016, 5.121, 7.166], [8.57, 6.382, 5.908], [11.125, 0.464, 2.442], [13.261, 6.229, 4.914], [8.346, 13.201, 10.029], [14.818, 2.705, 2.969], [8.894, 5.218, 12.6], [6.124, 9.798, 11.004], [4.031, 0.56, 11.656], [11.158, 4.473, 8.715], [11.138, 4.27, 0.647], [0.147, 12.66, 0.254], [6.178, 12.195, 5.95], [7.24, 3.747, 8.995], [4.296, 9.131, 3.768], [5.775, 10.232, 15.396], [9.659, 2.666, 12.029], [5.308, 7.208, 8.0], [12.519, 14.87, 8.348], [14.893, 12.838, 11.036], [8.833, 12.535, 13.472], [5.548, 3.154, 3.564]]}}, "run_times": ["melt and quench on a learned NEP in LAMMPS, and an anneal on PET-MAD-S 1.6, 6 runs (97 to 103 atoms): 599 to 1,339 s each on 4 vCPUs (AMD EPYC, Intel Xeon).", "r²SCAN+rVV10 relaxation in VASP, 6 runs (97 to 103 atoms): 1,219 to 2,333 s each on 16 vCPUs (AMD EPYC, Intel Xeon).", "a step, with no result, 4 runs: 64 to 6,261 s each on 16 vCPUs (AMD EPYC, Intel Xeon).", "r²SCAN+rVV10 elastic constants in VASP, 6 runs (97 to 103 atoms): 1,023 to 2,015 s each on 16 vCPUs (AMD EPYC, Intel Xeon).", "HSE06 levels in VASP, 4 runs (97 to 103 atoms): 208 to 339 s each on 16 vCPUs (AMD EPYC, Intel Xeon).", "r²SCAN optical spectrum in VASP, 4 runs (97 to 103 atoms): 397 to 529 s each on 16 vCPUs (AMD EPYC, Intel Xeon)."]}